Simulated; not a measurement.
{"material": "amorphous SiO₂/largely crystalline HfO₂ with an oxide layer of Pr, at 10.9×10¹⁴ cations/cm²", "family": "thinner and thicker dipole layers between amorphous silica and largely crystalline hafnia", "design": {"dopant": "Pr", "codopant": null, "share": 50, "cations": 12}, "added_cations_1e14_per_cm2": {"Pr": 10.88}, "method": "Learned potentials made this structure. NEP89 quenched the two films, and PET-MAD relaxed them, and then, with every mass set to 25 u, melted the middle of the stack at 5000 K, held it at 3200 K for 4.5 ps, cooled it to 1400 K in 9 ps and then to 100 K, and relaxed it. r²SCAN in our DFT code at 500 eV (PAW, Γ point, dipole correction) then relaxed it for up to 12 steps, towards 0.12 eV/Å. Atoms tagged 0 stayed where the potentials put them, and those tagged 2 moved as one body. The undoped stacks' and crystalline oxides' values were calculated beforehand in our DFT code, with the same PAW files. A threshold shift is the vacuum step of a blank, which is the same stack with a layer of HfO₂, less this stack's. The learned potential is poor for open 4f shells, so it melted La in place of Pr, and only the DFT relaxation tells the two apart. There Pr is trivalent, with its 4f electrons held in the core, so their levels are left out of the gap. The blank's layer has as many cations as this one. What HSE06 adds to the blank is taken from a blank with eight. No cell was tested for whether bonds still join the silica to the hafnia.", "check_against_measurements": "At this dose the method failed its check. With La, Al and Y, mean shifts from the blank were 0.37 V off, where predicting no shift gives 0.29, though the three came out in the measured order. From the stack with no layer, which wasn't the check's zero, they were 0.20 V off. The measured values were interpolated or scaled from other doses, and the other elements and quantities are unchecked at this one. No measured shift was compared for Pr.", "limits": "There is no silicon channel, gate metal or fixed charge, and the layer was put at the interface by hand. The potentials have no explicit long-range electrostatics. PET-MAD's energies favour large dipoles more than r²SCAN's do, so it probably exaggerates differences between layers. The slab's free faces can set its gap. The melt's height is fixed by an assumed volume for each oxide, which the added thickness mostly repeats.", "note": "This is one small glass. Its step scatters from glass to glass by 0.6 to 1.2 V, depending on the layer, so only the mean of many is a prediction. A state's shares are as our DFT code divides it among the atoms, and another division would give other shares.", "caution": "Some of these results are doubtful; see the notes after them.", "zero_of_the_shifts": "The blank only adds HfO₂ to HfO₂, which should shift nothing, yet its vacuum step lies 0.41 ± 0.05 V from that of the stack with no layer, for an unknown cause. So the zero of these shifts is unsure by about that much, and those from the blank were mostly more negative than the measured ones.", "threshold_shift_of_all_cells_V": {"mean": -0.858, "standard_error": 0.08, "cells": 127, "mean_from_the_stack_with_no_layer": -0.445}, "r2SCAN": {"vacuum_step_hafnia_less_silica_eV": -0.829, "slab_gap_eV": 4.3, "highest_filled_state_shares": {"O": 0.95, "Si": 0.01, "Hf": 0.0, "Pr": 0.04}, "lowest_empty_state_shares": {"O": 0.56, "Si": 0.06, "Hf": 0.03, "Pr": 0.35}, "threshold_shift_V": 0.129, "largest_force_left_eV_per_angstrom": 0.633, "dopants": {"Pr": {"effective_coordination_number": 5.75, "oxygen_bond_angstrom": 2.426, "share_of_its_oxygens_on_Si": 0.59, "share_of_its_oxygens_on_Hf": 0.48}}, "Si_O_Si_bridges": 37, "oxygens_on_one_Si": 23, "O_O_bonds": 0}, "structure_from_the_learned_potentials": {"cell_angstrom": [10.5, 10.5, 31.0], "elements": "O O O O O O Si Si O Si Si O Si Si O O O Si O O O O O Si O Si O O O O O O Si O O Si Si Si O Si O O O O Si O O O Si O O Si Si Si O Si O O O Si O Si O O O Si O O O Si O O O Hf O Hf O O Hf O O O O O Hf Hf O O O O O O Hf O Hf O O O O Hf O O O O O O Hf Hf Hf Hf O O Hf O O O Hf Hf O O O Hf O O O Hf Hf Hf O Hf O O O Hf Hf O O Hf O O O O O Hf O Pr O O O O O O Pr Pr O O Pr O Pr Pr O Pr Pr O Pr O O Pr O Pr O Pr O O", "tags": "010010110101110000001111100001100101110110010101000011100010001111111111211221122212122212112112111122211112121122222122212122222121121112112111111111111111111111111111111111", "positions_angstrom": [[6.141, 8.973, 7.416], [7.651, 7.394, 12.797], [9.391, 1.949, 9.176], [10.166, 5.298, 6.37], [1.061, 7.779, 9.983], [6.963, 2.756, 8.528], [8.36, 3.159, 9.294], [0.297, 6.995, 15.754], [1.742, 6.793, 5.598], [4.454, 8.683, 10.557], [8.683, 5.002, 6.976], [8.748, 0.217, 11.321], [6.735, 3.246, 15.214], [9.007, 2.953, 17.17], [5.403, 3.307, 6.571], [3.148, 7.397, 7.775], [1.824, 9.548, 8.099], [3.17, 6.574, 6.37], [3.683, 3.306, 8.548], [4.172, 9.455, 9.165], [4.666, 1.884, 10.823], [6.326, 1.833, 15.899], [0.844, 8.548, 15.978], [3.897, 3.119, 10.181], [6.652, 6.241, 10.718], [0.199, 6.823, 6.12], [8.494, 9.266, 6.692], [4.538, 7.1, 5.642], [6.724, 8.22, 5.121], [3.457, 9.305, 11.67], [3.992, 7.21, 13.177], [7.877, 6.436, 6.755], [0.592, 8.653, 8.686], [2.339, 3.091, 10.767], [10.077, 9.801, 9.169], [8.658, 9.84, 9.979], [0.919, 6.932, 11.387], [8.252, 7.837, 14.298], [7.638, 0.006, 8.93], [7.159, 7.702, 11.274], [5.978, 8.842, 11.156], [3.407, 5.007, 6.622], [8.854, 4.558, 8.55], [2.694, 3.735, 13.299], [5.357, 8.448, 6.059], [5.545, 4.332, 15.344], [4.016, 9.436, 6.401], [4.283, 7.098, 10.246], [8.147, 7.855, 5.91], [7.968, 3.675, 6.291], [6.979, 1.038, 6.583], [7.304, 10.127, 7.404], [2.966, 8.418, 12.985], [5.216, 5.796, 10.021], [1.101, 0.877, 13.064], [4.506, 4.257, 7.537], [0.11, 7.644, 7.522], [5.345, 5.358, 8.451], [8.312, 8.289, 10.317], [3.329, 9.028, 7.85], [9.567, 7.525, 5.142], [6.842, 2.643, 6.919], [7.975, 3.375, 10.87], [9.736, 1.496, 19.764], [0.232, 3.576, 12.111], [8.601, 0.529, 18.713], [4.612, 4.496, 10.765], [9.634, 6.973, 14.533], [9.942, 6.397, 11.596], [1.78, 4.076, 12.012], [1.45, 7.933, 12.584], [2.936, 9.387, 14.285], [10.278, 3.566, 25.877], [4.937, 1.181, 21.779], [8.351, 7.631, 19.473], [10.276, 10.256, 24.352], [5.026, 9.138, 24.065], [5.252, 2.738, 20.514], [4.981, 6.732, 21.778], [5.025, 6.416, 23.865], [5.027, 3.886, 24.055], [6.774, 3.567, 25.875], [7.93, 2.803, 21.021], [8.526, 9.141, 24.059], [3.237, 3.868, 20.467], [6.776, 5.005, 24.346], [10.278, 6.372, 25.817], [10.274, 1.123, 25.829], [6.748, 0.34, 22.257], [1.525, 9.136, 24.06], [6.438, 4.299, 18.436], [2.552, 8.591, 18.487], [1.525, 7.664, 25.449], [3.188, 2.407, 21.893], [9.818, 3.61, 20.513], [8.527, 3.891, 24.063], [6.12, 7.582, 18.003], [10.276, 5.172, 22.073], [1.324, 3.04, 20.315], [3.263, 9.369, 20.384], [5.034, 1.165, 23.868], [8.526, 6.419, 23.863], [3.273, 8.812, 25.879], [4.41, 10.379, 16.895], [4.85, 5.363, 20.292], [10.199, 2.45, 22.147], [6.661, 8.786, 19.553], [1.526, 2.417, 25.454], [8.591, 6.721, 21.51], [5.025, 7.665, 25.452], [2.104, 5.637, 19.938], [8.48, 5.218, 20.172], [10.278, 5.003, 24.346], [3.276, 6.37, 25.821], [1.53, 6.414, 23.863], [10.274, 8.814, 25.876], [3.276, 10.25, 24.351], [2.831, 9.211, 16.44], [6.775, 6.373, 25.82], [6.776, 8.814, 25.878], [8.527, 1.171, 23.868], [1.372, 1.366, 21.747], [1.528, 3.884, 24.059], [6.811, 7.805, 21.537], [3.277, 3.564, 25.876], [3.277, 5.002, 24.346], [8.525, 7.669, 25.448], [5.028, 2.419, 25.45], [3.278, 1.122, 25.82], [8.688, 0.991, 21.738], [1.522, 1.164, 23.871], [6.684, 5.337, 22.177], [10.006, 6.753, 17.168], [6.776, 10.257, 24.353], [6.638, 4.228, 20.41], [2.993, 7.807, 21.708], [8.171, 10.237, 20.144], [8.526, 2.418, 25.454], [4.928, 0.036, 20.044], [10.355, 10.42, 22.24], [6.78, 1.124, 25.828], [3.264, 5.211, 22.254], [4.782, 7.974, 20.072], [1.524, 6.39, 21.713], [1.908, 5.614, 11.492], [0.337, 1.436, 10.898], [7.182, 7.408, 15.411], [10.434, 7.59, 21.162], [8.074, 3.842, 16.126], [8.01, 1.95, 18.016], [1.776, 0.23, 20.023], [10.079, 2.117, 16.31], [4.012, 6.539, 18.315], [10.444, 0.181, 14.968], [7.159, 10.19, 18.013], [9.813, 10.312, 17.853], [8.731, 4.787, 12.497], [1.449, 5.958, 15.396], [1.263, 1.818, 18.171], [3.632, 5.592, 14.64], [7.304, 3.082, 13.685], [0.025, 8.368, 18.877], [3.222, 1.284, 13.905], [3.368, 3.114, 18.544], [6.259, 9.782, 15.716], [9.838, 3.782, 18.294], [1.959, 0.638, 16.104], [7.75, 6.053, 17.487], [3.318, 10.418, 22.192], [6.614, 1.402, 11.993], [3.814, 7.473, 16.226], [5.398, 1.887, 18.093], [5.38, 0.521, 13.637], [8.438, 9.439, 14.396]]}, "structure_after_r2SCAN": {"cell_angstrom": [10.5, 10.5, 31.0], "elements": "O O O O O O Si Si O Si Si O Si Si O O O Si O O O O O Si O Si O O O O O O Si O O Si Si Si O Si O O O O Si O O O Si O O Si Si Si O Si O O O Si O Si O O O Si O O O Si O O O Hf O Hf O O Hf O O O O O Hf Hf O O O O O O Hf O Hf O O O O Hf O O O O O O Hf Hf Hf Hf O O Hf O O O Hf Hf O O O Hf O O O Hf Hf Hf O Hf O O O Hf Hf O O Hf O O O O O Hf O Pr O O O O O O Pr Pr O O Pr O Pr Pr O Pr Pr O Pr O O Pr O Pr O Pr O O", "tags": "010010110101110000001111100001100101110110010101000011100010001111111111211221122212122212112112111122211112121122222122212122222121121112112111111111111111111111111111111111", "positions_angstrom": [[6.141, 8.973, 7.416], [7.494, 7.254, 12.667], [9.391, 1.949, 9.176], [10.166, 5.298, 6.37], [1.061, 7.754, 9.957], [6.963, 2.756, 8.528], [8.358, 3.152, 9.293], [-0.039, 7.11, 15.649], [1.742, 6.793, 5.598], [4.332, 8.686, 10.569], [8.683, 5.002, 6.976], [8.753, 0.296, 11.33], [5.959, 3.841, 14.724], [8.282, 3.111, 16.542], [5.403, 3.307, 6.571], [3.148, 7.397, 7.775], [1.824, 9.548, 8.099], [3.17, 6.574, 6.37], [3.683, 3.306, 8.548], [4.172, 9.455, 9.165], [4.55, 1.882, 10.776], [4.966, 2.703, 15.354], [0.366, 8.703, 15.57], [3.834, 3.158, 10.176], [6.582, 6.29, 10.574], [0.199, 6.823, 6.12], [8.494, 9.266, 6.692], [4.538, 7.1, 5.642], [6.724, 8.22, 5.121], [3.176, 9.475, 11.409], [3.95, 7.705, 13.024], [7.877, 6.436, 6.755], [0.592, 8.653, 8.686], [2.253, 3.159, 10.7], [10.077, 9.801, 9.169], [8.66, 9.9, 10.007], [0.797, 6.934, 11.35], [8.069, 7.814, 14.117], [7.638, 0.006, 8.93], [7.051, 7.728, 11.183], [5.863, 8.867, 11.147], [3.407, 5.007, 6.622], [8.854, 4.558, 8.55], [2.476, 3.76, 13.275], [5.357, 8.448, 6.059], [5.157, 5.226, 14.749], [4.016, 9.436, 6.401], [4.164, 7.096, 10.254], [8.147, 7.855, 5.91], [7.968, 3.675, 6.291], [6.979, 1.038, 6.583], [7.304, 10.127, 7.404], [2.748, 8.727, 12.793], [5.127, 5.819, 9.996], [0.916, 1.044, 12.903], [4.506, 4.257, 7.537], [0.11, 7.644, 7.522], [5.345, 5.358, 8.451], [8.245, 8.365, 10.324], [3.329, 9.028, 7.85], [9.567, 7.525, 5.142], [6.842, 2.643, 6.919], [7.871, 3.364, 10.827], [8.951, 1.648, 19.108], [0.06, 3.607, 11.947], [7.844, 0.643, 18.036], [4.52, 4.534, 10.761], [9.412, 6.874, 14.363], [9.827, 6.411, 11.487], [1.604, 4.052, 11.953], [1.323, 7.942, 12.546], [2.525, 9.695, 14.038], [9.495, 3.66, 25.268], [4.168, 1.28, 21.181], [7.687, 7.797, 19.002], [9.494, 10.35, 23.742], [4.244, 9.232, 23.455], [4.506, 2.846, 19.964], [4.228, 6.814, 21.184], [4.243, 6.51, 23.256], [4.244, 3.98, 23.446], [5.992, 3.661, 25.265], [7.168, 2.9, 20.411], [7.744, 9.235, 23.45], [2.491, 3.952, 19.87], [5.994, 5.099, 23.736], [9.496, 6.466, 25.208], [9.492, 1.217, 25.219], [5.978, 0.421, 21.635], [0.743, 9.23, 23.451], [5.742, 4.383, 17.876], [1.855, 8.643, 18.019], [0.743, 7.758, 24.839], [2.419, 2.482, 21.29], [9.046, 3.733, 19.949], [7.745, 3.985, 23.454], [5.488, 7.627, 17.518], [9.516, 5.266, 21.477], [0.552, 3.167, 19.767], [2.548, 9.45, 19.843], [4.252, 1.259, 23.258], [7.744, 6.512, 23.253], [2.491, 8.906, 25.27], [3.841, 10.694, 16.265], [4.09, 5.46, 19.682], [9.418, 2.533, 21.545], [5.947, 8.87, 19.015], [0.744, 2.511, 24.844], [7.876, 6.854, 20.958], [4.243, 7.759, 24.842], [1.389, 5.729, 19.343], [7.716, 5.345, 19.617], [9.496, 5.097, 23.736], [2.494, 6.463, 25.212], [0.748, 6.507, 23.254], [9.492, 8.907, 25.266], [2.494, 10.344, 23.741], [2.268, 9.432, 16.119], [5.993, 6.467, 25.21], [5.994, 8.908, 25.268], [7.745, 1.265, 23.258], [0.603, 1.463, 21.147], [0.746, 3.978, 23.45], [6.066, 7.891, 20.975], [2.495, 3.658, 25.267], [2.495, 5.096, 23.737], [7.743, 7.762, 24.838], [4.245, 2.513, 24.84], [2.496, 1.216, 25.211], [7.906, 1.096, 21.119], [0.74, 1.258, 23.261], [5.886, 5.424, 21.598], [9.581, 6.955, 16.997], [5.994, 10.35, 23.743], [5.87, 4.336, 19.828], [2.248, 7.887, 21.143], [7.464, 10.36, 19.502], [7.744, 2.512, 24.845], [4.165, 0.146, 19.452], [9.573, 10.517, 21.608], [5.998, 1.218, 25.219], [2.508, 5.285, 21.659], [4.049, 8.083, 19.514], [0.791, 6.467, 21.111], [1.817, 5.643, 11.606], [0.458, 1.396, 10.741], [6.991, 7.397, 15.215], [9.725, 7.715, 20.677], [7.377, 4.134, 15.628], [7.26, 2.029, 17.245], [0.986, 0.291, 19.41], [9.385, 2.361, 15.643], [3.264, 6.612, 17.742], [9.995, 0.324, 14.532], [6.418, 10.276, 17.417], [9.094, 10.483, 17.203], [8.546, 4.796, 12.4], [1.258, 6.177, 15.57], [0.472, 2.055, 17.632], [3.109, 5.925, 14.116], [6.652, 3.351, 13.308], [-0.669, 8.738, 18.524], [3.127, 1.493, 14.08], [2.627, 3.162, 17.995], [5.531, 9.308, 15.283], [9.051, 3.927, 17.722], [1.348, 0.804, 15.885], [7.261, 6.144, 17.172], [2.542, 10.517, 21.602], [6.436, 1.403, 11.96], [3.447, 7.866, 15.77], [4.738, 1.991, 17.56], [5.195, 0.428, 13.57], [8.158, 9.405, 14.079]]}, "notes_on_the_results": {"known_limit": "Where our DFT code holds a lanthanide's 4f shell in the core, it uses pslibrary's PAW files with an added f projector. That projector was set by agreement with VASP, so a repeat in VASP isn't wholly independent. "}, "run_times": ["melt and quench of 2 cells with the learned potential PET-MAD, 64 runs (174 atoms): 2,315 to 6,805 s each on 4 vCPUs (AMD EPYC, Intel Xeon).", "r²SCAN relaxation in our DFT code, 128 runs (174 atoms): 188 to 1,014 s each on 16 vCPUs (AMD EPYC, Intel Xeon).", "HSE06 single point in our DFT code, 4 runs (174 atoms): 614 to 946 s each on 16 vCPUs (AMD EPYC, Intel Xeon)."]}